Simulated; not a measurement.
{"formula": "CaHgSiO4·H2O", "space_group": "Cc", "property": "spin–orbit splittings at the band edges", "method": {"name": "r²SCAN with spin–orbit coupling", "program": "dft", "known_error": "In our tests on 11 semiconductors with no atom heavier than tellurium, r²SCAN's split-off energies were typically 5% under the measured ones (in Carrier and Wei, arXiv:cond-mat/0403409), while its gaps are usually too narrow, and its spin splittings have had only one test against measurement (Sakano et al., arXiv:1205.3005)."}, "notes": ["The bands, and so the gap, were made self-consistent with spin–orbit coupling, with no atom moved.", "Coordinates of k are in the reciprocal axes of the conventional cell.", "The remaining notes are on the crystal's structure and ground state.", "The gap in r²SCAN is typically 20 to 30% too narrow, by our tests."], "values": {"r²SCAN_gap_without_the_coupling_eV": 2.69, "r²SCAN_gap_with_the_coupling_eV": 2.69, "valence_top_at": "near k = (0.48, 0.9, −0.37)", "conduction_bottom_at": "Γ", "valence_spin_splitting_meV": 4, "conduction_spin_splitting_meV": 0, "conduction_spin_splitting_coefficient_α_eV_Å": "under 0.05"}, "structure": {"cell": {"a": 5.125, "b": 17.133, "c": 5.552, "beta": 104.41}, "sites": [["Ca", "4a", 0, 0.0683, 0], ["Hg", "4a", 0.0797, 0.2596, 0.233], ["H", "4a", 0.2882, 0.0787, 0.5715], ["H", "4a", 0.4652, 0.0156, 0.748], ["Si", "4a", 0.161, 0.377, 0.8593], ["O", "4a", 0.2564, 0.4631, 0.8006], ["O", "4a", 0.2656, 0.3184, 0.6645], ["O", "4a", 0.2863, 0.0422, 0.7098], ["O", "4a", 0.3066, 0.3512, 0.1503], ["O", "4a", 0.3368, 0.1307, 0.3098]], "relaxed_in": "r²SCAN", "starting_structure": "a calculated one from the Open Quantum Materials Database"}, "ground_state": {"method": "r²SCAN", "program": "dft", "energy_above_hull_meV_per_atom": 29, "magnetic_order": "none"}, "notes_on_the_results": {"notes": ["Without the coupling, neither edge is a threefold level that lies clear of the other bands, so no split-off energy is given.", "Spins at the valence edge: the band's two branches lie 3.8 meV apart. The edge is a valley away from the k-points at which time reversal makes them meet, so it has no linear coefficient.", "Spins at the conduction edge: the band's two branches lie within 1 meV of each other. Near Γ they have no splitting that is linear in k, or one with a coefficient under 0.05 eV Å. The fit gives about 0.032, which is too small to be resolved here."]}, "run_times": {"this_property": ["r²SCAN+SOC single point with band energies (20 atoms, 48 k-points, with a search for the band edges over many further k-points): 1.8 min on 16 vCPUs (Intel Xeon)."]}}